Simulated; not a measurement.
{"formula": "YCuSi", "space_group": "P6_3/mmc", "property": "Raman spectrum", "method": {"name": "harmonic modes at Γ, from force constants by perturbation theory in r²SCAN", "program": "Our DFT code, with our own scripts for the modes and their symmetries", "known_error": "In our tests on 8 metals, half of 23 measured Raman lines were met within 2.1%, but three were 13 to 15% off."}, "notes": ["Only a few kinds of bond are examined in naming a mode's motion, so it may also stretch others.", "The lines' areas aren't calculated.", "The k-points can move a metal's low modes far: in our tests a denser mesh raised one by half in one metal, and made a large imaginary one real in another."], "caution": "Some of these results are doubtful; see the notes after them.", "structure": {"cell": {"a": 4.098, "c": 7.678}, "sites": [["Y", "2a", 0, 0, 0], ["Cu", "2c", "1/3", "2/3", 0.25], ["Si", "2d", "1/3", "2/3", 0.75]], "relaxed_in": "r²SCAN", "starting_structure": "a measured one from the Crystallography Open Database"}, "values": {"lines_allowed_by_symmetry": 2, "strongest_line_cm-1": null, "strongest_line_percent_of_area": null, "strongest_line_efficiency_1e-9_per_cm_per_sr": null, "total_efficiency_1e-9_per_cm_per_sr": null, "lines": [{"frequency_cm-1": 120, "symmetry": "E2g", "kinetic_energy_and_motion": "Cu 80%, Si 20%"}, {"frequency_cm-1": 334, "symmetry": "E2g", "kinetic_energy_and_motion": "Si 80%, Cu 20%; stretches Cu–Si"}], "optical_modes_by_where_symmetry_allows_them": {"Raman": "2E2g", "infrared": "2A2u + 2E1u", "neither Raman nor infrared": "2B1g + B2u + E2u"}}, "ground_state": {"method": "r²SCAN", "program": "our DFT code", "energy_above_hull_meV_per_atom": 0, "magnetic_order": "none"}, "notes_on_the_results": {"notes": ["In r²SCAN the crystal has no gap, so any laser would be in resonance.", "A separate calculation of its harmonic spectrum, by frozen waves, found no imaginary mode at its own wavevectors.", "The remaining notes are on the crystal's structure and ground state.", "An estimate puts this formula's other structure higher. It rests on a stored DFT result in ABINIT's r²SCAN, shifted by a fit to the scale of our DFT code's r²SCAN. Only the shift depends on a structure that a learned potential relaxed."]}, "run_times": {"this_property": ["Our DFT code, r²SCAN DFPT Γ-point phonons with their ground state (6 atoms, 1,008 k-points): 2.6 min on 16 vCPUs (AMD EPYC)."]}}